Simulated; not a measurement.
{"formula": "C10H6N8", "space_group": "P2_1/c", "property": "spin–orbit splittings at the band edges", "method": {"name": "r²SCAN with spin–orbit coupling", "program": "dft", "known_error": "In our tests on 11 semiconductors with no atom heavier than tellurium, r²SCAN's split-off energies were typically 5% under the measured ones (in Carrier and Wei, arXiv:cond-mat/0403409), while its gaps are usually too narrow, and its spin splittings have had only one test against measurement (Sakano et al., arXiv:1205.3005)."}, "notes": ["The bands, and so the gap, were made self-consistent with spin–orbit coupling, with no atom moved.", "The crystal has an inversion, which with time reversal keeps every level twofold, so no band's spins are split."], "caution": "The crystal's structure or ground state is in some doubt; see the notes after the results.", "values": {"r²SCAN_gap_without_the_coupling_eV": 1.37, "r²SCAN_gap_with_the_coupling_eV": 1.37, "valence_top_at": "Γ", "conduction_bottom_at": "Γ", "valence_spin_splitting_meV": 0, "valence_spin_splitting_coefficient_α_eV_Å": 0, "conduction_spin_splitting_meV": 0, "conduction_spin_splitting_coefficient_α_eV_Å": 0}, "structure": {"cell": {"a": 3.67, "b": 10.077, "c": 13.058, "beta": 96.42}, "sites": [["C", "4e", 0.0778, 0.1058, 0.4522], ["C", "4e", 0.173, 0.2271, 0.3966], ["C", "4e", 0.2144, 0.0492, 0.8897], ["C", "4e", 0.3499, 0.0579, 0.7948], ["C", "4e", 0.3876, 0.1844, 0.7555], ["H", "4e", 0.1741, 0.5462, 0.4259], ["H", "4e", 0.4316, 0.5291, 0.2542], ["H", "4e", 0.4933, 0.2002, 0.6819], ["N", "4e", 0.107, 0.6193, 0.9655], ["N", "4e", 0.1255, 0.1566, 0.9416], ["N", "4e", 0.1864, 0.5112, 0.9168], ["N", "4e", 0.2991, 0.2073, 0.3058]], "relaxed_in": "r²SCAN+rVV10", "starting_structure": "a measured one from the Crystallography Open Database"}, "ground_state": {"method": "r²SCAN+rVV10", "program": "dft", "energy_above_hull_meV_per_atom": 359, "magnetic_order": "none"}, "notes_on_the_results": {"notes": ["Without the coupling, neither edge is a threefold level that lies clear of the other bands, so no split-off energy is given.", "The remaining notes are on the crystal's structure and ground state.", "Its volume ends 6% smaller than in the measured structure from which it began. The calculation leaves out thermal and zero-point expansion.", "In our tests on crystals of molecules, so narrow a gap in r²SCAN+rVV10 was typically 25 to 40% narrower than HSE06's, which may itself be too narrow."]}, "run_times": {"this_property": ["r²SCAN single point, 2 runs (48 atoms): 7 s (24 k-points) and 10 s (80 k-points) on 16 vCPUs (AMD EPYC).", "r²SCAN single point with band energies, 2 runs (48 atoms, 24 k-points): 8 s (bands at 15 k-points) and 15 s (bands at 60 k-points) on 16 vCPUs (AMD EPYC).", "r²SCAN+SOC single point with band energies (48 atoms, 24 k-points, with a search for the band edges over many further k-points): 17 s on 16 vCPUs (AMD EPYC).", "Together these used 15 vCPU-minutes."]}}